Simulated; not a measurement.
{"formula": "K2Ag2NpTe4", "space_group": "C2/m", "property": "Bader charges", "method": {"name": "r²SCAN+rVV10, with Bader's analysis of the density", "program": "our DFT code", "known_error": "In our tests on over 100 crystals, our DFT code's and VASP's mean charges of an element differed by 0.01 e in the median, and by about 0.3 e at most, in perchlorates, where our DFT code's match a calculation with all the electrons."}, "notes": ["Sites are numbered by element in the order of the structure's list, and are given only where an element's atoms differ by 0.05 e or more.", "A Bader charge is not an oxidation state: in a salt it's usually smaller, and in an alloy it also counts how the atoms share the space.", "Our own script averages the atoms' charges, and gives any maximum of the density on a bond between two like atoms of a non-metal or metalloid to those atoms.", "The values leave out spin–orbit coupling.", "The remaining notes are on the crystal's structure and ground state.", "A partly filled 5f shell has several states in r²SCAN, and a calculation can end in one that is up to 0.1 eV per atom above the lowest, with another gap and another ranking of the magnetic orders.", "The ground state's moments on neptunium are the spins alone, without the orbital moments that spin–orbit coupling brings. The real moments on neptunium, and their order, may be quite different, or they may vanish.", "r²SCAN+rVV10 can choose the wrong magnetic order, or give one to a crystal that really has none."], "caution": "The crystal's structure or ground state is in some doubt; see the notes after the results.", "structure": {"cell": {"a": 16.156, "b": 4.454, "c": 8.398, "beta": 110.59}, "sites": [["K", "4i", 0.1332, 0, 0.5735], ["Ag", "4i", 0.3149, 0, 0.0118], ["Np", "2a", 0, 0, 0], ["Te", "4i", 0.1982, 0, 0.2056], ["Te", "4i", 0.488, 0, 0.2465]], "relaxed_in": "r²SCAN+rVV10", "starting_structure": "a calculated one from the Alexandria database"}, "values": {"mean_charges_e": {"K": 0.8, "Ag": 0.08, "Np": 1.7, "Te": -0.86}, "charges_of_unlike_sites_e": {"Te1": -0.75, "Te2": -0.97}, "mean_basin_volumes_Å3": {"K": 22.2, "Ag": 21.9, "Np": 22.1, "Te": 43.2}}, "ground_state": {"method": "r²SCAN+rVV10", "program": "our DFT code", "energy_above_hull_meV_per_atom": 0, "magnetic_order": "antiferromagnetic"}, "notes_on_the_results": {"notes": ["The remaining notes are on the crystal's structure and ground state.", "The ground state's band edges weren't searched for again with spin–orbit coupling, so its gap with that may be too wide.", "In r²SCAN+rVV10, a gap as narrow as this crystal's is often half the real one, or less."]}, "run_times": {"this_property": ["Our DFT code, r²SCAN+rVV10 single point with Bader charges (18 atoms, 80 k-points, spin-polarised): 5.1 min on 16 vCPUs (Intel Xeon)."]}}